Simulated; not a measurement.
{"material": "W(110) on CaF₂(111) (fluorite structure)", "family": "metal films on oxides and halides", "design": {"metal": "W(110)", "substrate": "CaF2(111)"}, "interface": "W(110) on CaF₂(111) (fluorite structure)", "metal_structure": "bcc", "model": "A clean film on a clean face, at 0 K. It is strained to a common cell with at least six of its atoms to a layer, and never to a smaller one or a multiple of that, even where the two lattices match, so it usually meets the face at many different sites. The work of adhesion is the work to part them, or twice the metal's surface energy if that is less. The contact angle follows from it by the Young–Dupré equation.", "method": "r²SCAN+rVV10 with PAW at 450 eV, in the DFT code. The learned potential PET-MAD searched for the face's reconstruction and the film's placing, and DFT relaxed the lowest that it found, with the ceramic's lower half held and the film's outer layers rigid. There is no dipole correction. Each material's crystal and surface energy, and an insulator's band edges, were calculated once beforehand, and aren't among this design's timed runs.", "check_against_measurements": {"summary": "The work of adhesion was compared with published wetting, mostly read at second hand (Harding 1970, Ogino 1973, Li 1992, Gladkikh 2015, and others). Nearly all is of liquid drops, whose works were divided by 0.78, the median ratio of the liquids' measured tensions to the calculated surface energies. On 46 pairs, changes were 0.73 J/m² off, against 0.84 for predicting none, but changes of substrate alone were no better than predicting none, and Fe, Co and Ni on silica came out about 1 J/m² too low. So the least change is supported only for a change of metal. A single contact angle, fitted to all pairs, does better, at 0.60. Pairs that reacted in the laboratory were left out, though some are allowed here, such as Ti on MgO. The angle was not scored, and the height and the barrier are unchecked. Three pairs that were found later, on Y₂O₃ and BaTiO₃, were missed by 0.4 to 0.6 J/m², and leave those figures nearly as they are. Only 16 of the listed crystals were compared, so the rest are unchecked, as are films of Sb, Bi and compounds.", "properties": {"work of adhesion": {"bar": "missed, with an error in a change of 0.73 J/m² where at most 0.45 was allowed, and 73% of signs right where 80% were needed", "least_change_taken_as_resolved": "0.8 J/m²"}}, "failed": {"a work of adhesion's change between two substrates": "an error in a change of 0.68 J/m², against a bar of 0.45 and 0.60 for predicting no change"}}, "work_of_adhesion_J_per_m2": 0.6, "work_to_part_J_per_m2": 0.6, "work_to_part_before_sides_relax_J_per_m2": 1.04, "work_to_part_by_PET_MAD_J_per_m2": 0.31, "contact_angle_degrees": 148, "metal_surface_energy_J_per_m2": 3.91, "ceramic_surface_energy_mean_of_both_faces_J_per_m2": 0.6, "first_layer_above_highest_ceramic_atom_angstrom": 2.25, "first_layer_to_nearest_ceramic_atom": {"W–F": {"least_angstrom": 2.13, "mean_angstrom": 3.03}, "W–Ca": {"least_angstrom": 3.55, "mean_angstrom": 3.74}}, "in_the_top_angstrom_of_a_cell_of_the_bare_face": "1 F and 1 Ca", "area_angstrom2": 76.2, "film_principal_strains": [0.0225, -0.0411], "angle_as_laid_between_film_shortest_in_plane_bond_and_face_shortest_repeat_degrees": 6.6, "k_mesh": [4, 2, 1], "electron_barrier_with_HSE06_edges_eV": 3.55, "ceramic_HSE06_gap_on_its_mesh_eV": 9.53, "barrier_range_over_the_middle_atoms_eV": 0.27, "barrier_definition": "The bulk's HSE06 conduction edge, lined up on the electrostatic potential at the slab's middle atoms, less the slab's r²SCAN+rVV10 Fermi level. The range is the span of those atoms' line-ups. That span is between single sites of a thin, relaxed slab, and isn't the mean's error. In 173 test designs the innermost atoms alone moved the mean by at most about 0.25 eV.", "bulk_HSE06_and_r2SCAN_edges_seconds_on_16_CPUs": 4, "structure_relaxed_by_PET_MAD": {"cell_angstrom": [[5.745, 3.317, 0.0], [-5.745, 9.95, 0.0], [0.0, 0.0, 28.105]], "elements": ["F", "F", "F", "F", "F", "F", "Ca", "Ca", "Ca", "Ca", "Ca", "Ca", "F", "F", "F", "F", "F", "F", "F", "F", "F", "F", "F", "F", "Ca", "Ca", "Ca", "Ca", "Ca", "Ca", "F", "F", "F", "F", "F", "F", "F", "F", "F", "F", "F", "F", "Ca", "Ca", "Ca", "Ca", "Ca", "Ca", "F", "F", "F", "F", "F", "F", "W", "W", "W", "W", "W", "W", "W", "W", "W", "W", "W", "W", "W", "W", "W", "W", "W", "W", "W", "W", "W", "W", "W", "W", "W", "W", "W", "W", "W", "W", "W", "W", "W", "W", "W", "W", "W", "W", "W", "W", "W", "W", "W", "W"], "positions_angstrom": [[0.004, 8.845, 5.5], [-3.825, 8.845, 5.5], [1.919, 5.528, 5.5], [-1.91, 5.528, 5.5], [-1.91, 12.162, 5.5], [0.004, 2.212, 5.5], [-1.914, 7.737, 6.313], [0.001, 11.054, 6.313], [0.001, 4.42, 6.313], [1.916, 7.737, 6.313], [-3.828, 11.054, 6.313], [3.831, 4.42, 6.313], [-3.827, 6.633, 7.116], [-1.912, 9.95, 7.116], [-1.912, 3.316, 7.116], [0.002, 6.633, 7.116], [-5.742, 9.95, 7.116], [1.917, 3.316, 7.116], [-1.914, 7.739, 8.659], [0.001, 11.056, 8.659], [0.001, 4.422, 8.659], [1.916, 7.739, 8.659], [-3.829, 11.056, 8.659], [3.83, 4.422, 8.659], [-3.83, 6.633, 9.454], [-1.915, 9.95, 9.454], [-1.915, 3.317, 9.454], [-0.0, 6.633, 9.454], [0.0, 0.0, 9.454], [1.915, 3.317, 9.454], [-0.049, 8.855, 10.315], [-3.858, 8.793, 10.336], [1.943, 5.537, 10.281], [-1.908, 5.555, 10.344], [3.855, 2.241, 10.302], [0.006, 2.192, 10.31], [1.818, 9.833, 11.972], [-2.055, 10.028, 11.874], [3.917, 6.639, 11.868], [0.111, 6.647, 11.911], [0.031, 13.289, 11.954], [1.905, 3.33, 11.82], [-0.128, 8.876, 12.634], [-3.884, 8.767, 12.661], [1.98, 5.495, 12.574], [-1.854, 5.543, 12.651], [3.802, 2.238, 12.612], [0.013, 2.238, 12.629], [-1.96, 7.739, 13.129], [-0.23, 11.029, 13.563], [0.183, 4.484, 13.599], [2.249, 7.467, 13.649], [-3.868, 11.357, 13.614], [3.815, 4.354, 13.518], [1.531, 10.058, 15.976], [3.092, 12.164, 15.966], [0.481, 13.069, 15.986], [4.675, 14.259, 15.818], [2.067, 15.153, 15.766], [-0.636, 16.13, 16.008], [3.567, 17.333, 15.745], [0.968, 18.205, 15.856], [-1.648, 19.164, 16.048], [2.519, 20.376, 15.749], [5.672, 11.288, 16.007], [2.027, 8.559, 18.142], [3.591, 10.683, 18.168], [0.972, 11.59, 18.122], [5.158, 12.8, 18.134], [2.566, 13.711, 18.104], [-0.061, 14.598, 18.086], [4.095, 15.803, 18.069], [1.528, 16.711, 18.074], [-1.117, 17.603, 18.127], [3.058, 18.803, 18.093], [0.496, 19.714, 18.121], [1.506, 10.074, 20.37], [3.073, 12.185, 20.37], [0.461, 13.089, 20.37], [4.639, 14.296, 20.37], [2.028, 15.2, 20.37], [-0.583, 16.105, 20.37], [3.595, 17.311, 20.37], [0.984, 18.215, 20.37], [-1.628, 19.12, 20.37], [2.55, 20.326, 20.37], [5.684, 11.28, 20.37], [2.028, 8.567, 22.605], [3.595, 10.677, 22.605], [0.984, 11.582, 22.605], [5.162, 12.788, 22.605], [2.55, 13.692, 22.605], [-0.061, 14.597, 22.605], [4.117, 15.803, 22.605], [1.506, 16.708, 22.605], [-1.105, 17.612, 22.605], [3.073, 18.818, 22.605], [0.461, 19.723, 22.605]]}, "structure_relaxed_by_DFT": {"cell_angstrom": [[5.745, 3.317, 0.0], [-5.745, 9.95, 0.0], [0.0, 0.0, 28.105]], "elements": ["F", "F", "F", "F", "F", "F", "Ca", "Ca", "Ca", "Ca", "Ca", "Ca", "F", "F", "F", "F", "F", "F", "F", "F", "F", "F", "F", "F", "Ca", "Ca", "Ca", "Ca", "Ca", "Ca", "F", "F", "F", "F", "F", "F", "F", "F", "F", "F", "F", "F", "Ca", "Ca", "Ca", "Ca", "Ca", "Ca", "F", "F", "F", "F", "F", "F", "W", "W", "W", "W", "W", "W", "W", "W", "W", "W", "W", "W", "W", "W", "W", "W", "W", "W", "W", "W", "W", "W", "W", "W", "W", "W", "W", "W", "W", "W", "W", "W", "W", "W", "W", "W", "W", "W", "W", "W", "W", "W", "W", "W"], "positions_angstrom": [[0.004, 8.845, 5.5], [-3.825, 8.845, 5.5], [1.919, 5.528, 5.5], [-1.91, 5.528, 5.5], [-1.91, 12.162, 5.5], [0.004, 2.212, 5.5], [-1.914, 7.737, 6.313], [0.001, 11.054, 6.313], [0.001, 4.42, 6.313], [1.916, 7.737, 6.313], [-3.828, 11.054, 6.313], [3.831, 4.42, 6.313], [-3.827, 6.633, 7.116], [-1.912, 9.95, 7.116], [-1.912, 3.316, 7.116], [0.002, 6.633, 7.116], [-5.742, 9.95, 7.116], [1.917, 3.316, 7.116], [-1.914, 7.739, 8.659], [0.001, 11.056, 8.659], [0.001, 4.422, 8.659], [1.916, 7.739, 8.659], [-3.829, 11.056, 8.659], [3.83, 4.422, 8.659], [-3.83, 6.633, 9.454], [-1.915, 9.95, 9.454], [-1.915, 3.317, 9.454], [0.0, 6.633, 9.454], [0.0, 0.0, 9.454], [1.915, 3.317, 9.454], [-0.078, 8.874, 10.243], [-3.872, 8.772, 10.259], [1.924, 5.512, 10.205], [-1.868, 5.531, 10.269], [3.897, 2.233, 10.243], [0.011, 2.211, 10.243], [1.861, 9.678, 11.832], [-2.18, 10.069, 11.825], [3.842, 6.54, 11.765], [0.207, 6.702, 11.823], [0.088, 13.376, 11.897], [1.986, 3.3, 11.729], [-0.132, 8.86, 12.577], [-3.873, 8.69, 12.568], [1.957, 5.459, 12.551], [-1.847, 5.489, 12.584], [3.863, 2.254, 12.572], [0.012, 2.264, 12.596], [-1.953, 7.684, 12.852], [-0.084, 11.022, 13.107], [0.064, 4.408, 13.173], [2.4, 7.37, 13.719], [-3.81, 11.705, 13.759], [3.771, 4.336, 13.587], [1.5, 10.165, 16.023], [3.078, 12.233, 16.029], [0.466, 13.127, 16.069], [4.65, 14.33, 16.029], [2.031, 15.253, 15.877], [-0.607, 16.231, 16.118], [3.593, 17.42, 15.866], [0.977, 18.333, 16.06], [-1.65, 19.253, 16.094], [2.531, 20.467, 15.837], [5.675, 11.388, 16.075], [2.024, 8.647, 18.221], [3.586, 10.768, 18.237], [0.982, 11.675, 18.224], [5.158, 12.882, 18.23], [2.552, 13.792, 18.205], [-0.062, 14.685, 18.204], [4.091, 15.903, 18.187], [1.529, 16.79, 18.197], [-1.131, 17.697, 18.231], [3.066, 18.9, 18.198], [0.485, 19.801, 18.224], [1.504, 10.161, 20.47], [3.071, 12.271, 20.47], [0.459, 13.176, 20.47], [4.637, 14.382, 20.47], [2.026, 15.287, 20.47], [-0.585, 16.191, 20.47], [3.593, 17.397, 20.47], [0.982, 18.302, 20.47], [-1.63, 19.206, 20.47], [2.548, 20.412, 20.47], [5.682, 11.367, 20.47], [2.026, 8.653, 22.705], [3.593, 10.764, 22.705], [0.982, 11.668, 22.705], [5.16, 12.874, 22.705], [2.548, 13.779, 22.705], [-0.063, 14.684, 22.705], [4.115, 15.89, 22.705], [1.504, 16.794, 22.705], [-1.107, 17.699, 22.705], [3.071, 18.905, 22.705], [0.459, 19.809, 22.705]]}, "notes_on_the_results": {"warnings": ["The ceramic's highest atom, from which the height is taken, is one F that stands 0.36 Å higher than the top of the bare face. It needn't have risen alone."]}, "run_times": ["search of a film's placings with PET-MAD (98 atoms): 53 s on 16 vCPUs (Intel Xeon).", "r²SCAN+rVV10 relaxation of a slab, 5 runs (44 to 98 atoms): 30 to 496 s each on 16 vCPUs (AMD EPYC).", "r²SCAN+rVV10 levels of a slab (98 atoms): 59 s on 16 vCPUs (AMD EPYC)."]}